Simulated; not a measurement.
{"formula": "Cs2TiP4O13", "space_group": "P-1", "property": "effective masses", "method": {"name": "r²SCAN without spin–orbit coupling or phonons, as the bare bands' conductivity masses, averaged over each edge's carriers at 300 K", "program": "The DFT code and BoltzTraP2 26.3.1"}, "notes": ["A carrier's mass is the harmonic mean over directions.", "The distance to the next band is the least at one k-point, among the states within 0.1 eV of the edge.", "A density-of-states mass gives the effective density of states at 300 K, and can lie under the conductivity mass where a band isn't parabolic.", "Values are capped at 50 mₑ. A heavier mass is only rough, and the interpolation's noise can make it far too light.", "The remaining notes are on the crystal's structure and ground state.", "In a wide-gap oxide of Ti, V, Nb, Ta, Mo or W, the gap in r²SCAN is typically 0 to 15% below the measured edge of absorption, by our tests."], "caution": "Some of these results are doubtful; see the notes after them.", "structure": {"cell": {"a": 5.151, "b": 8.012, "c": 15.839, "alpha": 84.51, "beta": 84.09, "gamma": 80.34}, "sites": [["Cs", "2i", 0.1771, 0.2449, 0.4886], ["Cs", "2i", 0.231, 0.1977, 0.9702], ["Ti", "2i", 0.0543, 0.4363, 0.2398], ["P", "2i", 0.1663, 0.9114, 0.695], ["P", "2i", 0.1845, 0.8207, 0.2134], ["P", "2i", 0.3768, 0.7272, 0.8511], ["P", "2i", 0.4793, 0.5939, 0.3367], ["O", "2i", 0.0134, 0.0981, 0.711], ["O", "2i", 0.0387, 0.2078, 0.2917], ["O", "2i", 0.0644, 0.6692, 0.1925], ["O", "2i", 0.2118, 0.5925, 0.8328], ["O", "2i", 0.2245, 0.4735, 0.673], ["O", "2i", 0.2386, 0.9429, 0.1413], ["O", "2i", 0.2887, 0.8091, 0.9312], ["O", "2i", 0.3133, 0.9209, 0.6106], ["O", "2i", 0.3223, 0.4602, 0.3117], ["O", "2i", 0.3296, 0.3507, 0.1544], ["O", "2i", 0.3513, 0.8688, 0.7706], ["O", "2i", 0.38, 0.66, 0.4199], ["O", "2i", 0.4423, 0.7462, 0.2601]], "relaxed_in": "r²SCAN", "starting_structure": "a measured one from the Crystallography Open Database"}, "values": {"electron_mass_mₑ": 10, "electron_masses_by_direction_mₑ": {"along a": 3.5, "at 5° from the normal to the ac plane": "over 50", "normal to the ab plane": "over 50"}, "electron_density_of_states_mass_mₑ": 11, "effective_density_of_conduction_states_at_300_K_per_cm3": 9.7e+20, "conduction_bottom_at": "Γ", "distance_to_the_next_conduction_band_eV": 0.0, "hole_mass_mₑ": "over 50", "hole_masses_by_direction_mₑ": {"at 8° from the normal to the bc plane": "over 50", "at 13° from [011]": "over 50", "at 26° from [01−1]": "over 50"}, "hole_density_of_states_mass_mₑ": 26, "effective_density_of_valence_states_at_300_K_per_cm3": 3.3e+21, "valence_top_at": "Γ", "distance_to_the_next_valence_band_eV": 0.0}, "ground_state": {"method": "r²SCAN", "program": "dft", "energy_above_hull_meV_per_atom": 0, "magnetic_order": "none"}, "notes_on_the_results": {"notes": ["Electrons, whose edge lies at Γ: 3.47 mₑ along a, 160 at 5° from the normal to the ac plane and 1600 normal to the ab plane, with a harmonic mean of 10.2. Their density-of-states mass, with all bands and valleys, is 11.4 mₑ. At the edge's own wavevector, the next band lies 0.01 eV higher. Among the states within 0.1 eV of the edge, that vertical distance falls to zero.", "Holes, whose edge lies at Γ: 54 mₑ at 8° from the normal to the bc plane, 100 at 13° from [011] and 580 at 26° from [01−1], with a harmonic mean of 100. Their density-of-states mass, with all bands and valleys, is 25.7 mₑ. At the edge's own wavevector, the next band lies 0.01 eV lower. Among the states within 0.1 eV of the edge, that vertical distance falls to zero.", "A check of the slopes at some points suggests that the interpolation makes the holes about 13% too heavy."], "on_the_method": {"known_error": "We have no test on bands as narrow as its electrons' and holes', whose masses depend strongly on the functional, and whose real carriers often hop as small polarons."}}, "run_times": {"this_property": ["r²SCAN single point with band energies, 5 runs (40 atoms, 18 k-points): from 6 s (bands at 1 k-point) to 1.9 min (bands at 320 k-points) on 16 vCPUs (AMD EPYC), summing to 5.4 min.", "BoltzTraP2, band interpolation and Boltzmann transport (40 atoms, 14 bands, 249 irreducible k-points): 6 s on 4 vCPUs (AMD EPYC).", "Together these used 87 vCPU-minutes."]}}